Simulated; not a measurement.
{"series": "Selective deposition: a layer of SiMe₃(OMe) [methoxytrimethylsilane] on each surface", "what_changes": "the surface", "about": "These values are gathered from the members' own records, and the series may have further members that aren't given here. A pair of members is compared in the methods that have both. The methods disagree on it if two put it in opposite orders, each by more than any stated margin, and it's otherwise too close to tell if one is within that margin. Signs are counted likewise. A percentage is null where the mean size is within the margin. Agreement between methods doesn't show that they're right.", "quantities": [{"quantity": "the energy of adding the first molecule, in eV", "methods_and_checks": [{"for": ["amorphous Al₂O₃ with 7.2 OH per nm²", "amorphous HfO₂ with 6.7 OH per nm²", "amorphous SiO₂ with 4.1 OH per nm²", "methylated amorphous SiO₂ (a model of SiOCH), with 2.8 Si–CH₃ and 1.4 OH per nm²"], "about": "Plane-wave PAW DFT on slabs in the DFT code, with no zero-point terms. Learned potentials proposed the packings, r²SCAN+rVV10 relaxed them, and any other method is a single point on those. Each energy is that of its own equation, and the full layer is by our own criterion. A lower packing may exist. This method's transition states missed our check against measurements: r²SCAN+rVV10 put 18 of 19, mostly of small molecules on silicon and metals, lower against the gas than experiments do, and was off by 0.38 eV on average (76% of their mean size, or 3.7 decades in a rate at 250 °C), and rev-vdW-DF2 by 0.30 eV (59%). A second check judged r²SCAN+rVV10's mean errors by pass marks that we fixed beforehand. Its measurements are mostly of small molecules, and its desorptions mostly of weakly bound ones, near 200 K. The 55 free-energy barriers to desorption from metals were 22% off, mostly too high, which passes, but is no better than guessing one value for all (rev-vdW-DF2 was 30% off, mostly too low, and misses). Without Au and Ag r²SCAN+rVV10's error is 32%, which would miss. The 31 on bare oxides and graphite were 18% off, which passes (rev-vdW-DF2 was 29% off, and misses). The 20 prefactors of desorption were 1.5 decades off, mostly too high, which only just passes, but is no better than guessing one value for all. The 16 free-energy barriers to a first reaction on metals were 26% off, mostly too low, which misses (rev-vdW-DF2 was 26% off, mostly too low, and misses). The 14 free-energy barriers to a layer's decomposition on metals were 51% off, mostly too high, which misses, and is no better than guessing one value for all (rev-vdW-DF2 was 50% off, and misses). The worst was four times too high, in a perfect layer that left its fragments no free site, and 3 more layers gave no value. The 10 chances that a precursor reacts at a collision were 4.2 decades off, too high in 8, which misses, and is no better than guessing one value for all (rev-vdW-DF2 was 4.0 decades off, too high in 8, and misses). About half of those references are our estimates from the dose that saturates a face, whereas the calculation is for its best site. The 12 chances that H₂ or CH₄ reacts at a collision with a metal were 1.6 decades off, too high in 12, which passes (rev-vdW-DF2 was 1.0 decades off, too high in 10, and passes). The 43 full layers' densities were 27% off, which misses. On metals the outcome was right for 42 of 43 molecules that react on heating, and 18 of 27 that leave whole, which misses. Another 5 of its slowest cases hadn't ended. No rate was checked for a precursor of Mo, Ru or Hf, on a native oxide, or for any precursor on a layer. These are calculated steps on ideal slabs, and no forecast of whether or where a film grows, even where the methods agree. A rule that we built on such steps called 22 of 50 published cases of selective deposition rightly (44%), where always saying “no selectivity” gets 25."}, {"for": ["bare Cu(111)", "bare Mo(110)", "bare TiN(100)"], "about": "Plane-wave PAW DFT on slabs in the DFT code, with no zero-point terms. Learned potentials proposed the packings, r²SCAN+rVV10 relaxed them, and any other method is a single point on those. Each energy is that of its own equation, and the full layer is by our own criterion. A lower packing may exist. This method's transition states missed our check against measurements: r²SCAN+rVV10 put 18 of 19, mostly of small molecules on silicon and metals, lower against the gas than experiments do, and was off by 0.38 eV on average (76% of their mean size, or 3.7 decades in a rate at 250 °C), and rev-vdW-DF2 by 0.30 eV (59%). A second check judged r²SCAN+rVV10's mean errors by pass marks that we fixed beforehand. Its measurements are mostly of small molecules, and its desorptions mostly of weakly bound ones, near 200 K. The 55 free-energy barriers to desorption from metals were 22% off, mostly too high, which passes, but is no better than guessing one value for all (rev-vdW-DF2 was 30% off, mostly too low, and misses). Without Au and Ag r²SCAN+rVV10's error is 32%, which would miss. The 31 on bare oxides and graphite were 18% off, which passes (rev-vdW-DF2 was 29% off, and misses). The 20 prefactors of desorption were 1.5 decades off, mostly too high, which only just passes, but is no better than guessing one value for all. The 16 free-energy barriers to a first reaction on metals were 26% off, mostly too low, which misses (rev-vdW-DF2 was 26% off, mostly too low, and misses). The 14 free-energy barriers to a layer's decomposition on metals were 51% off, mostly too high, which misses, and is no better than guessing one value for all (rev-vdW-DF2 was 50% off, and misses). The worst was four times too high, in a perfect layer that left its fragments no free site, and 3 more layers gave no value. The 10 chances that a precursor reacts at a collision were 4.2 decades off, too high in 8, which misses, and is no better than guessing one value for all (rev-vdW-DF2 was 4.0 decades off, too high in 8, and misses). About half of those references are our estimates from the dose that saturates a face, whereas the calculation is for its best site. The 12 chances that H₂ or CH₄ reacts at a collision with a metal were 1.6 decades off, too high in 12, which passes (rev-vdW-DF2 was 1.0 decades off, too high in 10, and passes). The 43 full layers' densities were 27% off, which misses. On metals the outcome was right for 42 of 43 molecules that react on heating, and 18 of 27 that leave whole, which misses. Another 5 of its slowest cases hadn't ended. No rate was checked for a precursor of Mo, Ru or Hf, on a native oxide, or for any precursor on a layer. The agreement is also counted without RPBE, for lack of a dispersion term. These are calculated steps on ideal slabs, and no forecast of whether or where a film grows, even where the methods agree. A rule that we built on such steps called 22 of 50 published cases of selective deposition rightly (44%), where always saying “no selectivity” gets 25."}], "members": [{"member": "amorphous Al₂O₃ with 7.2 OH per nm²", "note": "SiMe₃(OMe) + H* → SiC₃H₉* + CH₄O, up to 2.7 per nm². Its own record lists a doubt.", "r²SCAN+rVV10": -0.53, "rev-vdW-DF2": -0.46, "optB88-vdW": -0.57, "HSE06-D3(BJ)": -0.68, "ωB97M-V": -0.58}, {"member": "amorphous SiO₂ with 4.1 OH per nm²", "note": "SiMe₃(OMe) + H* → SiC₃H₉* + CH₄O, up to 2.8 per nm². Its own record lists a doubt.", "r²SCAN+rVV10": -0.49, "rev-vdW-DF2": -0.44, "optB88-vdW": -0.57, "HSE06-D3(BJ)": -0.6, "ωB97M-V": -0.52}, {"member": "bare Cu(111)", "note": "SiMe₃(OMe) → SiC₄H₁₁O* + ½ H₂ (scission of one of its C–H bonds), up to 2.7 per nm². Its own record lists a doubt.", "r²SCAN+rVV10": -0.13, "rev-vdW-DF2": 0.27, "optB88-vdW": 0.24, "RPBE": 1.67}, {"member": "bare Mo(110)", "note": "SiMe₃(OMe) → SiC₄H₁₁O* + ½ H₂ (scission of one of its C–H bonds), up to 2.6 per nm².", "r²SCAN+rVV10": -1.28, "rev-vdW-DF2": -1.12, "optB88-vdW": -1.14, "RPBE": 0.14}, {"member": "bare TiN(100)", "note": "SiMe₃(OMe) → SiC₄H₁₁O* + ½ H₂ (scission of one of its C–H bonds on the face's metal atoms), up to 2.2 per nm². Its own record lists a doubt.", "r²SCAN+rVV10": -0.85, "rev-vdW-DF2": -0.57, "optB88-vdW": -0.76, "RPBE": 0.68}, {"member": "methylated amorphous SiO₂ (a model of SiOCH), with 2.8 Si–CH₃ and 1.4 OH per nm²", "note": "SiMe₃(OMe) + H* → SiC₃H₉* + CH₄O, up to 0.7 per nm². Its own record lists a doubt.", "r²SCAN+rVV10": -0.44, "rev-vdW-DF2": -0.43, "optB88-vdW": -0.56, "HSE06-D3(BJ)": -0.59, "ωB97M-V": -0.49}]}, {"quantity": "the mean energy of adding a molecule, up to the full layer, in eV", "methods_and_checks": [{"for": ["amorphous Al₂O₃ with 7.2 OH per nm²", "amorphous HfO₂ with 6.7 OH per nm²", "amorphous SiO₂ with 4.1 OH per nm²", "methylated amorphous SiO₂ (a model of SiOCH), with 2.8 Si–CH₃ and 1.4 OH per nm²"], "about": "Plane-wave PAW DFT on slabs in the DFT code, with no zero-point terms. Learned potentials proposed the packings, r²SCAN+rVV10 relaxed them, and any other method is a single point on those. Each energy is that of its own equation, and the full layer is by our own criterion. A lower packing may exist. This method's transition states missed our check against measurements: r²SCAN+rVV10 put 18 of 19, mostly of small molecules on silicon and metals, lower against the gas than experiments do, and was off by 0.38 eV on average (76% of their mean size, or 3.7 decades in a rate at 250 °C), and rev-vdW-DF2 by 0.30 eV (59%). A second check judged r²SCAN+rVV10's mean errors by pass marks that we fixed beforehand. Its measurements are mostly of small molecules, and its desorptions mostly of weakly bound ones, near 200 K. The 55 free-energy barriers to desorption from metals were 22% off, mostly too high, which passes, but is no better than guessing one value for all (rev-vdW-DF2 was 30% off, mostly too low, and misses). Without Au and Ag r²SCAN+rVV10's error is 32%, which would miss. The 31 on bare oxides and graphite were 18% off, which passes (rev-vdW-DF2 was 29% off, and misses). The 20 prefactors of desorption were 1.5 decades off, mostly too high, which only just passes, but is no better than guessing one value for all. The 16 free-energy barriers to a first reaction on metals were 26% off, mostly too low, which misses (rev-vdW-DF2 was 26% off, mostly too low, and misses). The 14 free-energy barriers to a layer's decomposition on metals were 51% off, mostly too high, which misses, and is no better than guessing one value for all (rev-vdW-DF2 was 50% off, and misses). The worst was four times too high, in a perfect layer that left its fragments no free site, and 3 more layers gave no value. The 10 chances that a precursor reacts at a collision were 4.2 decades off, too high in 8, which misses, and is no better than guessing one value for all (rev-vdW-DF2 was 4.0 decades off, too high in 8, and misses). About half of those references are our estimates from the dose that saturates a face, whereas the calculation is for its best site. The 12 chances that H₂ or CH₄ reacts at a collision with a metal were 1.6 decades off, too high in 12, which passes (rev-vdW-DF2 was 1.0 decades off, too high in 10, and passes). The 43 full layers' densities were 27% off, which misses. On metals the outcome was right for 42 of 43 molecules that react on heating, and 18 of 27 that leave whole, which misses. Another 5 of its slowest cases hadn't ended. No rate was checked for a precursor of Mo, Ru or Hf, on a native oxide, or for any precursor on a layer. These are calculated steps on ideal slabs, and no forecast of whether or where a film grows, even where the methods agree. A rule that we built on such steps called 22 of 50 published cases of selective deposition rightly (44%), where always saying “no selectivity” gets 25."}, {"for": ["bare Cu(111)", "bare Mo(110)", "bare TiN(100)"], "about": "Plane-wave PAW DFT on slabs in the DFT code, with no zero-point terms. Learned potentials proposed the packings, r²SCAN+rVV10 relaxed them, and any other method is a single point on those. Each energy is that of its own equation, and the full layer is by our own criterion. A lower packing may exist. This method's transition states missed our check against measurements: r²SCAN+rVV10 put 18 of 19, mostly of small molecules on silicon and metals, lower against the gas than experiments do, and was off by 0.38 eV on average (76% of their mean size, or 3.7 decades in a rate at 250 °C), and rev-vdW-DF2 by 0.30 eV (59%). A second check judged r²SCAN+rVV10's mean errors by pass marks that we fixed beforehand. Its measurements are mostly of small molecules, and its desorptions mostly of weakly bound ones, near 200 K. The 55 free-energy barriers to desorption from metals were 22% off, mostly too high, which passes, but is no better than guessing one value for all (rev-vdW-DF2 was 30% off, mostly too low, and misses). Without Au and Ag r²SCAN+rVV10's error is 32%, which would miss. The 31 on bare oxides and graphite were 18% off, which passes (rev-vdW-DF2 was 29% off, and misses). The 20 prefactors of desorption were 1.5 decades off, mostly too high, which only just passes, but is no better than guessing one value for all. The 16 free-energy barriers to a first reaction on metals were 26% off, mostly too low, which misses (rev-vdW-DF2 was 26% off, mostly too low, and misses). The 14 free-energy barriers to a layer's decomposition on metals were 51% off, mostly too high, which misses, and is no better than guessing one value for all (rev-vdW-DF2 was 50% off, and misses). The worst was four times too high, in a perfect layer that left its fragments no free site, and 3 more layers gave no value. The 10 chances that a precursor reacts at a collision were 4.2 decades off, too high in 8, which misses, and is no better than guessing one value for all (rev-vdW-DF2 was 4.0 decades off, too high in 8, and misses). About half of those references are our estimates from the dose that saturates a face, whereas the calculation is for its best site. The 12 chances that H₂ or CH₄ reacts at a collision with a metal were 1.6 decades off, too high in 12, which passes (rev-vdW-DF2 was 1.0 decades off, too high in 10, and passes). The 43 full layers' densities were 27% off, which misses. On metals the outcome was right for 42 of 43 molecules that react on heating, and 18 of 27 that leave whole, which misses. Another 5 of its slowest cases hadn't ended. No rate was checked for a precursor of Mo, Ru or Hf, on a native oxide, or for any precursor on a layer. The agreement is also counted without RPBE, for lack of a dispersion term. These are calculated steps on ideal slabs, and no forecast of whether or where a film grows, even where the methods agree. A rule that we built on such steps called 22 of 50 published cases of selective deposition rightly (44%), where always saying “no selectivity” gets 25."}], "members": [{"member": "amorphous Al₂O₃ with 7.2 OH per nm²", "note": "SiMe₃(OMe) + H* → SiC₃H₉* + CH₄O, up to 2.7 per nm². Its own record lists a doubt.", "r²SCAN+rVV10": -0.5, "rev-vdW-DF2": -0.43, "optB88-vdW": -0.59, "HSE06-D3(BJ)": -0.65, "ωB97M-V": -0.56}, {"member": "amorphous SiO₂ with 4.1 OH per nm²", "note": "SiMe₃(OMe) + H* → SiC₃H₉* + CH₄O, up to 2.8 per nm². Its own record lists a doubt.", "r²SCAN+rVV10": -0.36, "rev-vdW-DF2": -0.33, "optB88-vdW": -0.49, "HSE06-D3(BJ)": -0.49, "ωB97M-V": -0.43}, {"member": "bare Cu(111)", "note": "SiMe₃(OMe) → SiC₄H₁₁O* + ½ H₂ (scission of one of its C–H bonds), up to 2.7 per nm². Its own record lists a doubt.", "r²SCAN+rVV10": -0.07, "rev-vdW-DF2": 0.22, "optB88-vdW": 0.09, "RPBE": 1.79}, {"member": "bare Mo(110)", "note": "SiMe₃(OMe) → SiC₄H₁₁O* + ½ H₂ (scission of one of its C–H bonds), up to 2.6 per nm².", "r²SCAN+rVV10": -1.19, "rev-vdW-DF2": -1.05, "optB88-vdW": -1.14, "RPBE": 0.41}, {"member": "bare TiN(100)", "note": "SiMe₃(OMe) → SiC₄H₁₁O* + ½ H₂ (scission of one of its C–H bonds on the face's metal atoms), up to 2.2 per nm². Its own record lists a doubt.", "r²SCAN+rVV10": -0.96, "rev-vdW-DF2": -0.69, "optB88-vdW": -0.94, "RPBE": 0.74}, {"member": "methylated amorphous SiO₂ (a model of SiOCH), with 2.8 Si–CH₃ and 1.4 OH per nm²", "note": "SiMe₃(OMe) + H* → SiC₃H₉* + CH₄O, up to 0.7 per nm². Its own record lists a doubt.", "r²SCAN+rVV10": -0.44, "rev-vdW-DF2": -0.43, "optB88-vdW": -0.56, "HSE06-D3(BJ)": -0.59, "ωB97M-V": -0.49}]}]}